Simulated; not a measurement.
{"property": "migration barrier of a dopant or an impurity", "host": "ZrSiO4", "host_structure": "zircon-type", "guest": "Na", "defect": "interstitial Na", "charge": 1, "unpaired_electrons": 0, "choice_of_charge": "Only this charge was tried. It needn't be the stable one at a given Fermi level.", "definition": "The highest point of the lowest path that was found on which the guest can travel without end in at least one direction, counted from the defect's lowest form (a form is a relaxed local minimum), at a fixed charge and spin. As for diffusion in equilibrium, the path needn't pass through that form, though a guest that starts there has to get out of it first. The guest may take a host atom's site while that atom stays beside it (within 3.3 Å for the lowest form, unless the path has a lower one, and about 4.7 Å on the way, or 0.3 Å more in the larger cell). It leaves out the energy to form the defect, and any trapping at others.", "method": "Plane-wave PAW DFT in our DFT code, on the host's r²SCAN lattice, with the supercell fixed and all atoms free. Forms were relaxed from many starts and joined by climbing-image elastic bands, in r²SCAN at 420 eV, in 96 sites with one mean-value k-point. The search then went on from its low forms and hops in 324 sites with the Γ point. In all it took 64 relaxations and 28 bands in r²SCAN. r²SCAN's barrier is from single points on the deciding structures, at 520 eV with one mean-value k-point. HSE06's adds to each of those the change from r²SCAN to HSE06 in the 96-site cell, where both relaxed the forms and the bands. HSE06 had no search of its own. The barrier has no spin polarisation. Single points at 420 eV, with the searches' k-points, then tested the lowest form and the highest saddle against r²SCAN's triplet and, if that lay under 2.5 eV above, against a start with opposite spins. Warnings about magnetism can come from those. A charged cell has a uniform background, and no correction, which would nearly cancel in a barrier. There is no zero-point, thermal, spin–orbit or added dispersion term.", "known_errors": "Against measured barriers of interstitials, r²SCAN missed 13 in covalent semiconductors, mostly silicon, by 0.11 eV on average (at worst 0.75 too low); 5 of H, Li and He in TiO₂, SnO₂ and In₂O₃ by 0.42 eV on average (at worst 1.15 too low); and 10 loosely measured ones, most in nitrides, by 0.43 eV on average (at worst 1.15 too low). HSE06 did about as well. None was of a halogen or in HfO₂, ZrO₂ or Al₂O₃, and a measured barrier can include trapping or be along a harder direction. The search can miss a lower form or path. A second one, with other random starts and twice the effort, moved 3 of 97 barriers by over 0.1 eV. VASP, on the same structures, came within 0.02 eV of 18 r²SCAN barriers of closed-shell defects in hosts with a gap, on average, and 0.11 at worst.", "migration_barrier_eV": {"r2SCAN": 0.17, "HSE06": 0.15}, "r2SCAN_barrier_is_for_travel": "along [0 0 1]", "directions": {"about": "These are r²SCAN's as relaxed, and those by extent count from form A. Directions and planes are in the conventional cell, and stand for their equivalents, which together may span more dimensions than one path does. All but the lowest had a lighter search, and so are upper bounds.", "r2SCAN_barriers_by_extent_of_travel_eV": {"along [0 0 1]": 0.17, "in all three dimensions": 2.03}}, "path": {"about": "Structures and energies here are r²SCAN's as relaxed, before the final single points, and energies count from form A. A letter stands for all of a form's copies by symmetry, and a hop may be taken either way. Up to five of the lowest forms are listed, with those on the path. Other atoms than those named may lie well off their sites.", "forms": {"A": {"r2SCAN_energy_eV": 0.0, "is": "Na between the sites. Nearest to the guest are 6 O at 2.01 to 2.26 Å and 2 Si at 2.51 Å."}}, "hops": [{"hop": 1, "between": ["A", "A"], "largest_moves": "Na by 1.5 Å", "r2SCAN_energies_along_it_eV": [0.0, 0.09, 0.17, 0.09, 0.0], "is_the_highest": true}], "a_sequence_of_hops_that_repeats": [1], "at_the_highest_saddle": "Nearest to the guest are 4 O at 2.03 to 2.07 Å, 1 Si at 2.47 Å and 2 O at 2.51 Å."}, "r2SCAN_as_relaxed_by_sites_in_the_supercell_eV": {"96": 0.18, "324": 0.17, "96, for the larger cell's form and saddle": 0.18}, "structures": {"about": "The cells are the host's r²SCAN ones. The atoms are those within 4.5 Å of the guest, in Å from it, as r²SCAN relaxed them. The saddle needn't lie beside the lowest form.", "space_group": "I4_1/amd (141)", "conventional_cell_ang": [[6.624, 0.0, 0.0], [0.0, 6.624, 0.0], [0.0, 0.0, 5.988]], "supercell_ang": [[-9.935, 9.935, 8.982], [9.935, -9.935, 8.982], [9.935, 9.935, -8.982]], "lowest_form": ["Na 0.00 0.00 0.00", "O 1.96 -0.32 0.31", "O -1.96 -0.32 -0.31", "O 0.44 1.80 -1.15", "O -0.44 1.80 1.15", "O 0.47 -1.43 -1.69", "O -0.47 -1.43 1.69", "Si 1.81 -1.56 -0.75", "Si -1.81 -1.56 0.75", "Zr 1.78 1.92 0.78", "Zr -1.78 1.93 -0.78", "O 1.66 0.61 2.63", "O -1.66 0.61 -2.63", "Zr 1.70 -1.52 2.25", "Zr -1.71 -1.52 -2.25", "O 1.72 -2.75 0.34", "O -1.72 -2.75 -0.34", "Si 1.66 1.83 -2.23", "Si -1.66 1.83 2.23", "O 2.89 1.88 -1.17", "O -2.89 1.88 1.17", "O 1.68 0.60 -3.29", "O -1.68 0.60 3.29", "O 2.93 -1.59 -1.89", "O -2.93 -1.59 1.89", "O 1.66 3.94 0.33", "O -1.66 3.94 -0.33", "Zr -1.67 -1.49 3.75", "Zr 1.67 -1.49 -3.75", "O 3.79 1.85 1.18", "O 1.68 3.05 2.67", "O -3.79 1.85 -1.18", "O -1.68 3.05 -2.67", "O 0.43 -1.48 4.13", "O -0.43 -1.48 -4.13", "Si 1.66 1.81 3.74", "Si -1.66 1.81 -3.74", "O 3.79 -1.53 1.85", "O -3.79 -1.53 -1.85"], "highest_saddle": ["Na 0.00 0.00 0.00", "O 1.94 -0.41 0.44", "O -0.41 1.94 -0.44", "O -0.45 -1.74 -1.02", "O -1.74 -0.45 1.02", "Si -1.75 -1.75 0.00", "O 1.62 0.50 -1.85", "O 0.50 1.62 1.85", "Zr 1.85 1.85 0.00", "Si 1.79 -1.64 1.50", "Si -1.64 1.79 -1.50", "Zr 1.79 -1.68 -1.52", "Zr -1.68 1.79 1.52", "O -1.57 0.49 -2.48", "O 0.49 -1.57 2.48", "O -2.84 1.75 -0.41", "O 1.75 -2.84 0.41", "O -2.89 -1.70 -1.11", "O -1.70 -2.89 1.11", "Zr -1.62 -1.62 -2.99", "Zr -1.62 -1.62 2.99", "O 0.49 -1.61 -3.38", "O -1.61 0.49 3.38", "Si 1.69 1.69 -2.97", "Si 1.69 1.69 2.97", "O 1.77 2.94 -1.92", "O 2.94 1.77 1.92", "O 3.85 1.73 -0.43", "O 1.73 3.85 0.43", "O -1.67 2.95 -2.61", "O 2.95 -1.67 2.61", "O 3.84 -1.64 -1.10", "O -1.64 3.84 1.10", "O 0.47 1.72 -4.04", "O 1.72 0.47 4.04"]}, "warnings_in_any_run_including_those_set_aside": {"cutoff_below_recommended": "The cutoff of 420 eV is below the recommended 500 eV.", "changed_orbitals": "An atom's p, d or f electrons moved to other orbitals or atoms between two SCF runs.", "lost_moment": "An atom or the cell lost its initial magnetic moment."}, "run_times": ["a first look at one charge, with several r²SCAN relaxations side by side, in our DFT code (97 atoms): 135 s on 16 vCPUs (AMD EPYC).", "a stretch of the search, which is many r²SCAN relaxations and elastic bands, in our DFT code, 2 runs (97 to 325 atoms): 1,275 to 3,373 s each on 16 vCPUs (AMD EPYC).", "r²SCAN single point, in our DFT code, 2 runs (97 atoms): 20 to 28 s each on 16 vCPUs (AMD EPYC).", "r²SCAN single point, at the higher cutoff and on the finer mesh, in our DFT code, 2 runs (325 atoms): 102 to 117 s each on 16 vCPUs (AMD EPYC).", "relaxations in r²SCAN and then in HSE06, in our DFT code (97 atoms): 76 s on 16 vCPUs (AMD EPYC).", "elastic bands in r²SCAN and then in HSE06, with their ends' relaxations, in our DFT code (97 atoms): 275 s on 16 vCPUs (AMD EPYC).", "HSE06 single point, in our DFT code (97 atoms): 57 s on 16 vCPUs (AMD EPYC).", "r²SCAN single points that test a closed shell against spin-polarised states, in our DFT code, 3 runs (97 to 325 atoms): 37 to 246 s each on 16 vCPUs (AMD EPYC)."]}